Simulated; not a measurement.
{"series": "The residual resistivity of Al3Lu (L12) with defects, about 6 for each 100 of all the crystal's sites", "what_changes": "the defect", "about": "These values are gathered from the members' own records, and the series may have further members that aren't given here. A pair of members is compared in the methods that have both. The methods disagree on it if two put it in opposite orders, each by more than any stated margin, and it's otherwise too close to tell if one is within that margin. Signs are counted likewise. A percentage is null where the mean size is within the margin. Agreement between methods doesn't show that they're right.", "quantities": [{"quantity": "the residual resistivity, in µΩ·cm", "methods_and_checks": ["The Kubo–Greenwood formula on plane-wave DFT in VASP, with our own extrapolation from an added scattering rate η to none, in three random supercells of about 200 sites, with their atoms at rest after relaxations by a learned potential and then PBEsol. The cells' scatter leaves a value unsure by several per cent or more, in all the methods alike, so close members' order is unsure. We didn't calculate whether a crystal would hold so much disorder. We compared about 680 of our results with about 3 defects for each 100 sites, in PBEsol, with the dilute limit by another method and program, which they needn't match exactly. In hosts with ample carriers, about 530 defects with no spin gave a median of 0.99 times that limit, with four fifths between 0.78 and 1.22 times, and all between 0.3 and 2.5. Another 70 weak scatterers, whose limit is under 5 µΩ·cm, gave 0.8 to 2.3 times, and 34 that were run with spin 0.2 to 1.9. In semimetals and other hosts with few carriers, 46 gave 0.1 to 3.3 times. That leaves out the cases that we call unresolved and ten whose guests lay in another place, and no larger amount was compared. The functionals share these errors, so their spread is no bound on them. This method narrowly passed its lab check on crystals. r²SCAN (or PBEsol, for three with moments) was off by a factor of 1.32 on average, where our limit for passing is 1.35, against the measured residual resistivities of 21 crystals with 2 to 26% of vacancies or solutes. It gave 0.6 to 1.3 times the measured value, but 3.5 times for one nitride whose perfect crystal is unstable. It put in the right order all ten pairs that differ only in amount, and whose measured values differ by over 20%. None had interstitials or exchanged atoms, and none was of NiAl, TiN, Ru, Mo, Rh or Ir."], "members": [{"member": "Al on sites of Lu", "r²SCAN": 40.6, "PBEsol": 42.9, "LDA": 44.3}, {"member": "Lu on sites of Al", "r²SCAN": 71.1, "PBEsol": 70.9, "LDA": 72.4}, {"member": "vacancies on sites of Al", "r²SCAN": 67.3, "PBEsol": 66.9, "LDA": 67.4}, {"member": "vacancies on sites of Lu", "r²SCAN": 52.2, "PBEsol": 53.8, "LDA": 55.1}], "agreement": {"margin": 2.0, "all methods": {"on_each_member's_sign": {"agree": 4, "disagree": 0}, "on_each_pair's_order": {"agree": 6, "disagree": 0}}, "PBEsol against r²SCAN": {"on_each_member's_sign": {"agree": 4, "disagree": 0}, "on_each_pair's_order": {"agree": 6, "disagree": 0}, "mean_difference": 0.825, "mean_absolute_difference_as_percent_of_the_mean_size": 1.9, "mean_absolute_difference_in_changes_between_members_as_percent_of_their_mean_size": 9.3}, "LDA against r²SCAN": {"on_each_member's_sign": {"agree": 4, "disagree": 0}, "on_each_pair's_order": {"agree": 6, "disagree": 0}, "mean_difference": 2.0, "mean_absolute_difference_as_percent_of_the_mean_size": 3.5, "mean_absolute_difference_in_changes_between_members_as_percent_of_their_mean_size": 11.6}}}]}